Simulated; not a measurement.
{"formula": "Ir4Ge5", "space_group": "P-4c2", "property": "phonon spectrum", "method": {"name": "harmonic phonons by finite displacements in r²SCAN", "program": "Our DFT code for the forces and phonopy 4.13 for the interpolation, with our own scripts for the force constants and sums", "known_error": "In our tests of r²SCAN, 11 of 136 crystals with a measured structure had an imaginary mode, and in 7 crystals whose lowest mode was at 20i to 73i cm⁻¹, VASP's lay within 9 cm⁻¹ of it."}, "notes": ["The force constants are from frozen waves at 6 distinct wavevectors, on a superlattice that is at least 11 Å across.", "The zone's boundary is listed only where a wave doubles the cell.", "A negative frequency is an imaginary one.", "The values leave out spin–orbit coupling.", "The remaining notes are on the crystal's structure and ground state.", "In an intermetallic compound, boride, carbide or silicide of a transition metal, the gap in r²SCAN can be too wide as well as too narrow."], "caution": "Some of these results are doubtful; see the notes after them.", "structure": {"cell": {"a": 5.643, "c": 18.365}, "sites": [["Ir", "2a", 0, 0, 0.25], ["Ir", "2c", 0, 0, 0], ["Ir", "4h", 0.5, 0.5, 0.1361], ["Ir", "4i", 0, 0.5, 0.0557], ["Ir", "4i", 0, 0.5, 0.3237], ["Ge", "4e", 0.3222, 0.3222, 0.25], ["Ge", "8j", 0.1465, 0.2252, 0.6448], ["Ge", "8j", 0.1961, 0.341, 0.4445]], "relaxed_in": "r²SCAN", "starting_structure": "a calculated one from the Materials Project"}, "values": {"has_imaginary_modes": true, "most_imaginary_frequency_cm-1": -36, "most_imaginary_at": "Γ", "highest_frequency_cm-1": 319, "optical_frequencies_at_gamma_cm-1": [-36, 27, 27, 32, 32, 52, 52, 61, 67, 67, 80, 82, 83, 95, 95, 97, 97, 102, 104, 104, 107, 107, 109, 112, 112, 115, 115, 117, 117, 117, 117, 118, 123, 123, 123, 126, 131, 132, 132, 135, 135, 140, 140, 140, 141, 141, 147, 150, 150, 150, 150, 153, 158, 158, 158, 160, 164, 164, 171, 171, 178, 178, 181, 182, 196, 197, 197, 207, 207, 207, 209, 209, 210, 211, 218, 224, 233, 233, 235, 235, 237, 238, 249, 255, 262, 267, 267, 273, 284, 284, 285, 285, 288, 292, 292, 293, 293, 301, 304, 305, 310, 310, 314, 315, 316], "frequencies_at_zone_boundary_cm-1": {"X": [-36, -20, 44, 47, 61, 64, 67, 70, 73, 76, 78, 82, 82, 82, 88, 90, 94, 94, 95, 97, 100, 101, 106, 109, 113, 114, 114, 114, 116, 117, 120, 120, 121, 121, 123, 123, 125, 127, 127, 128, 131, 132, 134, 138, 141, 141, 142, 142, 144, 147, 148, 151, 153, 154, 155, 156, 158, 161, 162, 162, 168, 168, 176, 176, 177, 177, 180, 181, 195, 196, 201, 202, 210, 212, 215, 215, 221, 222, 225, 226, 233, 235, 240, 241, 242, 242, 245, 246, 267, 269, 272, 273, 282, 283, 286, 286, 292, 293, 294, 296, 303, 304, 304, 306, 307, 308, 310, 312], "M": [-32, -22, 47, 47, 54, 54, 67, 79, 79, 80, 80, 82, 85, 88, 90, 90, 96, 97, 100, 100, 102, 105, 105, 106, 107, 107, 109, 110, 110, 112, 112, 112, 114, 122, 122, 125, 128, 128, 128, 131, 131, 132, 132, 133, 145, 148, 149, 151, 151, 153, 153, 153, 157, 157, 157, 158, 161, 161, 161, 161, 171, 173, 173, 174, 175, 176, 177, 177, 193, 193, 201, 201, 206, 207, 222, 222, 223, 223, 232, 235, 235, 236, 236, 240, 240, 240, 246, 246, 270, 270, 271, 275, 283, 287, 289, 289, 290, 290, 292, 294, 298, 302, 302, 304, 304, 304, 305, 305], "R": [-30, -30, 46, 46, 63, 63, 70, 70, 75, 75, 78, 78, 84, 84, 86, 86, 94, 94, 97, 97, 105, 105, 105, 105, 114, 114, 114, 114, 117, 117, 119, 119, 122, 122, 123, 123, 124, 124, 126, 126, 133, 133, 137, 137, 141, 141, 142, 142, 144, 144, 149, 149, 154, 154, 155, 155, 160, 160, 161, 161, 168, 168, 176, 176, 178, 178, 180, 180, 195, 195, 201, 201, 211, 211, 215, 215, 222, 222, 226, 226, 234, 234, 241, 241, 242, 242, 246, 246, 268, 268, 273, 273, 283, 283, 286, 286, 292, 292, 295, 295, 304, 304, 305, 305, 307, 307, 311, 311], "A": [-28, -28, 47, 47, 53, 53, 72, 72, 82, 82, 82, 82, 85, 85, 87, 87, 98, 98, 101, 101, 102, 102, 106, 106, 107, 107, 108, 108, 110, 110, 112, 112, 119, 119, 123, 123, 128, 128, 130, 130, 133, 133, 134, 134, 145, 145, 149, 149, 152, 152, 153, 153, 156, 156, 157, 157, 162, 162, 162, 162, 172, 172, 173, 173, 176, 176, 177, 177, 193, 193, 201, 201, 207, 207, 222, 222, 223, 223, 233, 233, 236, 236, 238, 238, 240, 240, 246, 246, 270, 270, 273, 273, 286, 286, 289, 289, 290, 290, 292, 292, 299, 299, 303, 303, 304, 304, 305, 305], "Z": [18, 18, 23, 23, 35, 35, 43, 43, 44, 44, 57, 57, 76, 76, 87, 87, 91, 91, 100, 100, 101, 101, 105, 105, 107, 107, 112, 112, 115, 115, 118, 118, 119, 119, 122, 122, 126, 126, 133, 133, 133, 133, 135, 135, 137, 137, 139, 139, 142, 142, 148, 148, 150, 150, 158, 158, 158, 158, 162, 162, 168, 168, 173, 173, 177, 177, 192, 192, 197, 197, 207, 207, 209, 209, 209, 209, 214, 214, 230, 230, 233, 233, 235, 235, 245, 245, 258, 258, 267, 267, 284, 284, 285, 285, 291, 291, 292, 292, 293, 293, 302, 302, 310, 310, 314, 314, 315, 315]}, "dispersion_cm-1": {"(ζ, 0, 0)": {"ζ = 0": [-36, 0, 0, 0, 27, 27, 32, 32, 52, 52, 61, 67, 67, 80, 82, 83, 95, 95, 97, 97, 102, 104, 104, 107, 107, "…", 310, 310, 314, 315, 316], "ζ = 1/6*": [-37, 22, 25, 32, 34, 38, 43, 49, 55, 57, 59, 70, 71, 80, 88, "…", 305, 309, 310, 313, 313, 314], "ζ = 1/4*": [-37, 20, 32, 37, 43, 47, 52, 59, 60, 66, 70, 72, 73, 78, 91, "…", 307, 310, 312, 312, 313], "ζ = 1/2": [-36, -20, 44, 47, 61, 64, 67, 70, 73, 76, 78, 82, 82, 82, 88, 90, "…", 306, 307, 308, 311, 312]}, "(ζ, ζ, 0)": {"ζ = 0": [-36, 0, 0, 0, 27, 27, 32, 32, 52, 52, 61, 67, 67, 80, 82, 83, 95, 95, 97, 97, 102, 104, 104, 107, 107, "…", 310, 310, 314, 315, 316], "ζ = 1/6*": [-38, 25, 32, 37, 41, 42, 48, 60, 61, 62, 65, 71, 76, 79, 91, "…", 306, 309, 312, 312, 314], "ζ = 1/4*": [-37, 3, 43, 46, 48, 53, 61, 62, 67, 71, 75, 75, 79, 88, 96, "…", 303, 308, 310, 310, 312], "ζ = 1/2": [-32, -22, 47, 47, 54, 54, 67, 79, 79, 80, 80, 82, 85, 88, 90, 90, 96, 97, 100, 100, "…", 301, 302, 304, 304, 304, 305, 305]}, "(0, 0, ζ)": {"ζ = 0": [-36, 0, 0, 0, 27, 27, 32, 32, 52, 52, 61, 67, 67, 80, 82, 83, 95, 95, 97, 97, 102, 104, 104, 107, 107, "…", 310, 310, 314, 315, 316], "ζ = 1/4*": [11, 11, 23, 26, 26, 26, 33, 33, 47, 47, 60, 67, 72, 72, 84, 91, 91, 93, 98, 99, 99, 104, "…", 309, 310, 314, 315, 319], "ζ = 1/2": [18, 18, 23, 23, 35, 35, 43, 43, 44, 44, 57, 57, 76, 76, 87, 87, 91, 91, 100, 100, 101, 101, 105, 105, 107, 107, 112, 112, 115, 115, "…", 293, 293, 302, 302, 310, 310, 314, 314, 315, 315]}}, "density_of_states": {"bin_width_cm-1": 20, "percent_of_modes": [0, 1, 4, 5, 7, 13, 11, 11, 8, 4, 5, 8, 4, 3, 9, 7], "percent_imaginary": 1.5}, "mean_frequency_cm-1": null, "zero_point_energy_meV_per_atom": null, "vibrational_entropy_J_per_K_mol_atoms": null, "isochoric_heat_capacity_J_per_K_mol_atoms": null}, "ground_state": {"method": "r²SCAN", "program": "our DFT code", "energy_above_hull_meV_per_atom": 0, "magnetic_order": "none"}, "notes_on_the_results": {"notes": ["With so small a gap the electrons are smeared by 0.15 eV, as a metal's are, which can put some of them across it.", "The band gap in r²SCAN is too small for Born charges, so the LO–TO splitting is left out near Γ, and the top of each band of modes may be too low. So may the highest frequency, and any gap between the bands may be too wide or not be real.", "There are imaginary modes at 5 of the 6 wavevectors that were calculated. The lowest calculated mode is 36i cm⁻¹ at Γ. It has 56% of its kinetic energy on Ge and 44% on Ir. Ir moves furthest. So the crystal would distort at 0 K, unless zero-point motion prevents it. Heat can make such a structure stable, which harmonic phonons can't show.", "The sums over the modes don't count as values, since they need every mode to be real. With every imaginary mode, which is 1.5% of all, taken as a real one of the same size, the sums over the zone give a mean frequency of 170 cm⁻¹, a zero-point energy of 31.7 meV per atom, and at 298 K an entropy of 33.9 and a heat capacity of 23.4 J/(K·mol of atoms).", "The dispersion's lines are in the reciprocal axes of the conventional cell, and run from Γ up to the wave that doubles the primitive cell. A point with * is interpolated, which is least sure for the lowest branches, and can make a real mode imaginary. A mode with * that lies below the lowest calculated one may be the interpolation's own error. Without the LO–TO splitting, its longitudinal modes may be too low at ζ = 0, and any interpolated point is less sure. Only the lowest and the highest modes are listed, and … stands for the rest.", "The remaining notes are on the crystal's structure and ground state.", "Learned potentials relaxed some other structures of this formula and put them higher, and DFT didn't calculate them, so one may still be lower.", "The ground state's band edges weren't searched for again with spin–orbit coupling, so its gap with that may be too wide."]}, "run_times": {"this_property": ["Our DFT code, r²SCAN single point, 133 runs: from 77 s (36 atoms, 128 k-points) to 12 min (72 atoms, 64 k-points) on 16 vCPUs, summing to 12 h.", "phonopy, phonon spectrum and thermal properties from given force constants (36 atoms): 2 s on 4 vCPUs (AMD EPYC).", "phonopy, phonon density of states from given force constants (36 atoms): 2 s on 4 vCPUs (AMD EPYC).", "phonopy, phonon dispersion from given force constants (36 atoms): 1 s on 4 vCPUs (AMD EPYC).", "Together these used 192 vCPU-hours."]}}